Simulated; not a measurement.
{"formula": "CsIO3", "space_group": "R3m", "property": "the band gap in LAK, TASK, mTASK or HLE17, semilocal stand-ins for a hybrid", "method": {"name": "a meta-GGA made for gaps, starting from the crystal as relaxed in r²SCAN", "program": "VASP 6.6.1", "settings": {"functional": "LAK"}, "run_in": "LAK", "in_general": "Each meta-GGA is self-consistent on the ground state's structure and magnetic order, without spin–orbit coupling. Against measured gaps, our mean signed errors for s–p semiconductors and for insulators over 4.5 eV were: TASK +0.1 and −0.5 eV, mTASK +0.4 and +0.5, LAK −0.2 and −2.4, HLE17 −0.3 and −1.7, and r²SCAN −0.6 and −2.5. All were low for oxides with empty d shells, and TASK averaged −0.7 in oxides and fluorides. VASP gives the levels, and our own scripts find the band edges. Any check in GPAW calls Libxc through a wrapper of our own for LAK and HLE17, and makes some of its PAW files afresh."}, "structure": {"cell": {"a": 6.632, "c": 8.122}, "sites": [["Cs", "3a", 0, 0, 0], ["I", "3a", 0, 0, 0.4823], ["O", "9b", 0.1399, 0.8601, 0.3787]], "relaxed_in": "r²SCAN", "starting_structure": "a calculated one from the Open Quantum Materials Database"}, "values": {"band_gap_in_LAK_in_eV": 3.6, "excess_of_the_least_direct_gap_over_the_band_gap_in_LAK_in_eV": 0}, "notes_on_the_results": {"notes": ["Band gap in LAK, by VASP, on the structure that r²SCAN gave: 3.60 eV, direct, at the zone-boundary point k = (0, 1, 0.5). Here k is in the reciprocal axes of the conventional cell.", "Band gap in r²SCAN itself, by our DFT code in the ground state: 3.51 eV, direct, at the zone-boundary point k = (0, 1, 0.5)."]}, "run_times": {"this_calculation": ["VASP, LAK ground state and band-edge search (5 atoms, 108 k-points): 58 s on 16 vCPUs (AMD EPYC)."]}}